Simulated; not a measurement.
{"formula": "Ba3Au4Al4", "space_group": "I-43m", "property": "Bader charges", "method": {"name": "r²SCAN, with Bader's analysis of the density", "program": "our DFT code", "known_error": "In our tests on over 100 crystals, our DFT code's and VASP's mean charges of an element differed by 0.01 e in the median, and by about 0.3 e at most, in perchlorates, where our DFT code's match a calculation with all the electrons."}, "notes": ["A Bader charge is not an oxidation state: in a salt it's usually smaller, and in an alloy it also counts how the atoms share the space.", "Our own script averages the atoms' charges, and gives any maximum of the density on a bond between two like atoms of a non-metal or metalloid to those atoms.", "Electrons between the atoms, as in an electride, count as an atom's unless the density has a maximum there.", "The values leave out spin–orbit coupling."], "caution": "The crystal's structure or ground state is in some doubt; see the notes after the results.", "structure": {"cell": {"a": 8.208}, "sites": [["Ba", "6b", 0, 0.5, 0.5], ["Au", "8c", 0.1876, 0.1876, 0.1876], ["Al", "8c", 0.3698, 0.3698, 0.3698]], "relaxed_in": "r²SCAN", "starting_structure": "a calculated one from the Alexandria database"}, "values": {"mean_charges_e": {"Ba": 1.24, "Au": -2.31, "Al": 1.38}, "mean_basin_volumes_Å3": {"Ba": 27.4, "Au": 37.5, "Al": 11.0}}, "ground_state": {"method": "r²SCAN", "program": "our DFT code", "energy_above_hull_meV_per_atom": 58, "magnetic_order": "none"}, "notes_on_the_results": {"notes": ["The remaining notes are on the crystal's structure and ground state.", "Another structure of this formula, one built by analogy with a form of Ba₃Pt₄Al₄, in space group Cmcm, lies 50 meV per atom below the crystal."]}, "run_times": {"this_property": ["Our DFT code, r²SCAN single point with Bader charges (11 atoms, 7×7×7 k-mesh): 15 s on 4 vCPUs (AMD EPYC)."]}}